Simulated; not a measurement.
{"formula": "BaSrCrAmO6", "space_group": "C2/c", "property": "altermagnetism and spin splitting", "method": {"name": "r²SCAN+U (U = 1 eV on Cr)", "program": "dft", "known_error": "Its classing of a given order agreed with a second analysis for all 137 antiferromagnets in our tests, so it is as sure as the calculated order and structure."}, "notes": ["In the calculated order, spins are parallel out to 4.07 Å, and opposed in all of the Am–Cr pairs at 4.14 Å and in none of the Am–Am pairs at 5.76 Å. The real crystal's pattern can be another.", "The values leave out spin–orbit coupling.", "The remaining notes are on the crystal's structure and ground state.", "Nearly all the compounds of Am from which the hull is built are copies of like elements' compounds, so a missing competing phase is likelier than usual.", "A partly filled 5f shell has several states in r²SCAN, and a calculation can end in one that is up to 0.1 eV per atom above the lowest, with another gap and another ranking of the magnetic orders. In our tests against measurement, r²SCAN bound trivalent americium too weakly, by about 0.8 eV for each Am atom, and tetravalent by 0.4. So it can make americium divalent where it really isn't.", "The moments on americium are the spins alone, without the orbital moment. In trivalent americium, the usual kind, the orbital moment cancels the spin, so americium may really have no moment.", "r²SCAN puts the filled 5f levels of americium too high and the empty ones too low, so the real gap may be much wider than r²SCAN's, as it was by 1.5 to 2 eV in our tests of three dioxides.", "r²SCAN+U can choose the wrong magnetic order, or give one to a crystal that really has none."], "structure": {"cell": {"a": 8.146, "b": 8.277, "c": 8.135, "beta": 90.04}, "sites": [["Ba", "4e", 0, 0.0025, 0.25], ["Sr", "4e", 0, 0.504, 0.25], ["Cr", "4c", 0.25, 0.25, 0], ["Am", "4d", 0.25, 0.25, 0.5], ["O", "8f", 0.0086, 0.2622, 0.039], ["O", "8f", 0.2105, 0.2571, 0.7586], ["O", "8f", 0.247, 0.0074, 0.0001]], "relaxed_in": "r²SCAN+U (U = 1 eV on Cr)", "starting_structure": "a guess, made by putting other elements into another crystal's structure, with its cell estimated from like compounds, by learned potentials and a fit to DFT's volumes"}, "values": {"is_altermagnet": false, "largest_spin_moment_within_a_sphere_μB": 4.0, "best_other_order_less_best_altermagnet_meV_per_magnetic_atom": -11}, "ground_state": {"method": "r²SCAN+U", "program": "dft", "energy_above_hull_meV_per_atom": 45, "magnetic_order": "antiferromagnetic"}, "notes_on_the_results": {"notes": ["It isn't an altermagnet, since a translation takes one spin's atoms to the other's, which makes the two spins' bands the same at every k-point. Of the orders that were searched, the best altermagnet lies 11 meV per Cr or Am atom higher. That compares the best order of each sort on the structure and k-points of the search's rougher runs, and so leaves out what each gains by relaxing.", "The remaining notes are on the crystal's structure and ground state.", "The crystal's relaxation began in space group P-1 with 20 atoms in the primitive cell, and ended within 0.03 Å of the higher symmetry of space group C2/c."]}}